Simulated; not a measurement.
{"formula": "Zr5TiIn3", "space_group": "P6_3/mcm", "property": "orbital make-up of the electronic states", "method": {"name": "r²SCAN, with Löwdin's projections of the states", "program": "our DFT code", "known_error": "In our tests on 61 crystals, our DFT code and VASP agreed within 0.05 eV on a centre and 1 point on a share nine times in ten, but another choice of orbitals often changes a share by 10 to 60% of itself, and typically moves a centre by 0.1 eV, or by 0.3 for an early metal's d and 0.7 for a metal's p."}, "notes": ["Our DFT code projects the states on free atoms' orbitals, made orthogonal by Löwdin's method, and our own script averages over energy, so counts and shares are approximate.", "A shell's centre is the mean energy of the middle 80% of its filled states, over all its element's atoms, and its marks are the means around their 10% and 90% points. Its count includes its share of the bonds, so a formally empty shell has one too.", "Energies are from the Fermi level, and states are counted down to −17 eV. A shell may have gaps between its marks, so its centre is a mean and needn't be a level. Weight in a distant band can pull a mark far out, and the centre too.", "Densities of states are of both spins, and are converged to about 5%, except beside narrow peaks and in dips. Those at the Fermi level are averaged over about 0.1 eV, so beside a steep edge they take in its tail.", "The rest of the states lies in shells that aren't named, such as most elements' outer s, or in no orbital, as between the atoms. Most metals' empty p shells aren't projected on, so their neighbours' counts and shares take in part of that weight.", "These states are calculated without spin–orbit coupling, which would split In 5p.", "The remaining notes are on the crystal's structure and ground state.", "r²SCAN can give a metal moments that are too large, or that the real one lacks, and can choose the wrong order."], "caution": "The crystal's structure or ground state is in some doubt; see the notes after the results.", "structure": {"cell": {"a": 8.707, "c": 6.022}, "sites": [["Zr", "4d", "1/3", "2/3", 0], ["Zr", "6g", 0.3197, 0, 0.25], ["Ti", "2b", 0, 0, 0], ["In", "6g", 0.657, 0, 0.25]], "relaxed_in": "r²SCAN", "starting_structure": "a calculated one from the Alexandria database"}, "values": {"filled_shells": {"Zr 4d": {"electrons_per_atom": 3.1, "centre_eV": -1.39, "lower_mark_eV": -4.2, "upper_mark_eV": -0.2}, "Ti 3d": {"electrons_per_atom": 2.7, "centre_eV": -1.26, "lower_mark_eV": -2.7, "upper_mark_eV": -0.5}, "In 5s": {"electrons_per_atom": 1.1, "centre_eV": -6.03, "lower_mark_eV": -7.1, "upper_mark_eV": -4.0}, "In 5p": {"electrons_per_atom": 2.5, "centre_eV": -2.13, "lower_mark_eV": -4.1, "upper_mark_eV": -0.8}}, "states_at_the_fermi_level_per_eV_per_atom": 0.83, "mean_states_per_eV_per_atom_in_ranges_from_the_fermi_level": {"−1.5 to 0 eV": 1.06, "−0.3 to 0 eV": 0.94, "0 to 0.3 eV": 0.7, "0 to 1.5 eV": 0.77}, "shares_at_the_fermi_level_percent": {"Zr 4d": 77, "Ti 3d": 9, "In 5p": 7, "In 5s": 1, "the rest": 6}, "states_at_the_fermi_level_per_eV_per_atom_of_its_element": {"Zr 4d": 1.14, "Ti 3d": 0.68, "In 5s": 0.02, "In 5p": 0.19}}, "ground_state": {"method": "r²SCAN", "program": "our DFT code", "energy_above_hull_meV_per_atom": 21, "magnetic_order": "antiferromagnetic", "kind_of_order_is_decided_in_this_method": false}, "notes_on_the_results": {"notes": ["Within 1.5 eV of the Fermi level the density of states, per eV and atom and averaged over about 0.1 eV, is highest (1.56) at −1.35 eV. It stays above half of that from −2.08 to +0.13 eV, which reaches beyond those 1.5 eV. Within 1.5 eV of the Fermi level it is lowest (0.54) at +0.30 eV.", "The remaining notes are on the crystal's structure and ground state.", "The magnetic order is undecided, since the lowest states are too close to rank with confidence."]}, "run_times": {"this_property": ["Our DFT code, r²SCAN single point with density of states (36 atoms, 72 k-points, 440-point k-mesh for the density of states, spin-polarised): 10 min on 16 vCPUs (Intel Xeon)."]}}